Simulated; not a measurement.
{"formula": "Fe(O2)F2", "space_group": "P-1", "property": "effective masses", "method": {"name": "r²SCAN+U+rVV10 without spin–orbit coupling or phonons, as the bare bands' conductivity masses, averaged over each edge's carriers at 300 K", "program": "The DFT code and BoltzTraP2 26.3.1", "known_error": "We have no test on magnets or on bands as narrow as its electrons' and holes', whose masses depend strongly on the functional and the U, and whose real carriers often hop as small polarons."}, "notes": ["A carrier's mass is the harmonic mean over directions.", "The distance to the next band is the least at one k-point, among the states within 0.1 eV of the edge.", "The moments are held in their order, which a real crystal may have lost at 300 K. Another order, even of nearly the same energy, can halve or double a heavy mass.", "Values are capped at 50 mₑ. A heavier mass is only rough, and the interpolation's noise can make it far too light.", "These masses can depend strongly on the U, and with the same U two codes differed by a quarter in one of our tests. Real carriers in such a crystal may hop as small polarons, which are left out.", "The remaining notes are on the crystal's structure and ground state.", "In our tests on oxides, the gap in r²SCAN with a U missed measured ones by 0.5 eV on average, and was about as often too wide as too narrow.", "r²SCAN+U+rVV10 can choose the wrong magnetic order, or give one to a crystal that really has none."], "caution": "The crystal's structure or ground state is in some doubt; see the notes after the results.", "structure": {"cell": {"a": 3.21, "b": 3.226, "c": 7.341, "alpha": 89.88, "beta": 86.01, "gamma": 62.84}, "sites": [["Fe", "1a", 0, 0, 0], ["O", "2i", 0.0782, 0.8831, 0.5652], ["F", "2i", 0.3512, 0.3171, 0.8753]], "relaxed_in": "r²SCAN+U+rVV10 (U = 2.5 eV on Fe)", "starting_structure": "a calculated one from the Alexandria database"}, "values": {"electron_mass_mₑ": 13, "electron_masses_by_direction_mₑ": {"along b": 4.7, "at 6° from the normal to the bc plane": "over 50", "at 2° from the normal to the ab plane": "over 50"}, "electron_mass_within_layers_mₑ": 8.6, "electron_density_of_states_mass_mₑ": 13, "effective_density_of_conduction_states_at_300_K_per_cm3": 1.2e+21, "distance_to_the_next_conduction_band_of_its_spin_eV": 0.04, "hole_mass_mₑ": 36, "hole_masses_by_direction_mₑ": {"along b": 14, "at 2° from c": "over 50", "at 2° from the normal to the bc plane": "over 50"}, "hole_mass_within_layers_mₑ": 27, "hole_density_of_states_mass_mₑ": 22, "effective_density_of_valence_states_at_300_K_per_cm3": 2.6e+21, "distance_to_the_next_valence_band_of_its_spin_eV": 1.08}, "ground_state": {"method": "r²SCAN+U+rVV10", "program": "dft", "energy_above_hull_meV_per_atom": 198, "magnetic_order": "antiferromagnetic", "kind_of_order_is_decided_in_this_method": null}, "notes_on_the_results": {"notes": ["Electrons: 4.69 mₑ along b, 52 at 6° from the normal to the bc plane and 200 at 2° from the normal to the ab plane, with a harmonic mean of 12.6. Within the layers the mass runs from 4.69 mₑ along b to 52 at 4° from the normal to the bc plane, with a harmonic mean of 8.61, or 8.58 with the heavier counted as 50. Their density-of-states mass, with all bands and valleys, is 13.0 mₑ. At the edge's own wavevector, the next band of its spin lies 0.16 eV higher. Among the states within 0.1 eV of the edge, that vertical distance falls to about 0.04 eV.", "Holes: 14.1 mₑ along b, 110 at 2° from c and 320 at 2° from the normal to the bc plane, with a harmonic mean of 35.9. Within the layers the mass runs from 14.1 mₑ along b to 310 at 4° from the normal to the bc plane, with a harmonic mean of 27.0, or 22.0 with the heavier counted as 50. Their density-of-states mass, with all bands and valleys, is 22.2 mₑ. At the edge's own wavevector, the next band of its spin lies 1.21 eV lower. Among the states within 0.1 eV of the edge, that vertical distance falls to about 1.08 eV.", "The magnetic cell is twice as large as the crystal's primitive cell. That folds the bands, so the next band can be the same one, brought from another wavevector.", "The remaining notes are on the crystal's structure and ground state.", "The crystal's relaxation began in space group C2/m with 5 atoms in the primitive cell, and didn't keep that symmetry.", "The crystal holds O₂ or O₃ units that are hardly reduced. They gain from oxygen's fitted energy without having reacted, so it looks more stable than it is."]}, "run_times": {"this_property": ["r²SCAN+U+rVV10 single point with band energies, 4 runs (10 atoms, 288 k-points, spin-polarised): from 13 s (bands at 169 k-points) to 42 s (bands at 320 k-points) on 16 vCPUs (Intel Xeon), summing to 2.1 min.", "BoltzTraP2, band interpolation and Boltzmann transport (10 atoms, 6 bands, 333 irreducible k-points): 9 s on 4 vCPUs (AMD EPYC).", "Together these used 34 vCPU-minutes."]}}